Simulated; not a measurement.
{"formula": "Pd2TiTe6", "space_group": "C2/m", "property": "relaxed structure and formation energy", "method": {"name": "r²SCAN+rVV10", "program": "dft", "known_error": "On layered crystals in our tests, it missed measured formation enthalpies by 0.08 eV per atom and volumes by 1.9% on average. Its competing phases and elements may have used any of our builds. Put on one zero, their energies agreed within 0.13 meV per atom in nine of ten, but about one magnetic run in fifty ended in another state."}, "notes": ["The values with spin–orbit coupling rest on a further run, with no atom moved. All the others leave it out.", "The hull is built from a list of measured and predicted phases of these elements, in the same method. Most of those were relaxed by a learned potential and then loosely by DFT, which in a few left the potential's cell as it was.", "In our tests the cohesive energies of 22 transition metals missed by 0.4 eV per atom on average, and a compound carries its elements' errors in proportion.", "The states at the Fermi level are averaged over about 0.1 eV.", "A label such as Te1 counts that element's sites, in the structure's order.", "The formation energy is relative to fcc Pd (ferromagnetic in r²SCAN+rVV10, unlike the real metal; the moments lower that metal by about 10 meV per Pd atom), ω-Ti (lower in r²SCAN+rVV10 than its usual form) and trigonal Te.", "Our list of phases has no other structure of this formula, so none was compared."], "values": {"formation_energy_eV_per_atom": -0.428, "energy_above_hull_meV_per_atom": 82, "cohesive_energy_eV_per_atom": 3.63, "band_gap_eV": 0.0, "states_at_fermi_level_per_eV_per_atom": 0.58, "unenhanced_sommerfeld_coefficient_mJ_per_K2_per_mol_of_atoms": 1.36, "density_g_per_cm3": 6.96, "volume_Å3_per_atom": 27.2, "magnetic_order": "none", "formation_energy_with_spin_orbit_eV_per_atom": -0.43, "band_gap_with_spin_orbit_eV": 0.0, "states_at_fermi_level_with_spin_orbit_per_eV_per_atom": 0.58, "dimensions_of_bonding": 2, "is_polar": false, "nearest_neighbours_Å": {"Pd–Te": 2.67, "Ti–Te": 2.76}, "neighbours": {"Pd": "6 Te at 2.67 to 2.73 Å [PdTe₆ octahedron, angles 86 to 94°]", "Ti": "6 Te (2 at 2.76 and 4 at 2.77 Å) [TiTe₆ octahedron]", "Te1": "2 Pd at 2.71 Å and 1 Ti at 2.76 Å", "Te2": "1 Pd at 2.73 Å and 2 Ti at 2.77 Å", "Te3": "3 Pd (1 at 2.67 and 2 at 2.68 Å)"}, "shortest_distances_of_other_pairs_Å": {"Pd–Ti": 3.81, "Pd–Pd": 3.91, "Ti–Ti": 3.91}, "lowest_mixture_of_other_formulas": [{"formula": "PdTe2", "space_group": "P-3m1", "share_of_atoms": 0.667, "formation_energy_eV_per_atom": -0.349, "structure_is_from": "the Materials Project"}, {"formula": "TiTe2", "space_group": "P-3m1", "share_of_atoms": 0.333, "formation_energy_eV_per_atom": -0.83, "structure_is_from": "the Materials Project"}], "energy_above_that_mixture_meV_per_atom": 82}, "structure": {"cell": {"a": 12.737, "b": 3.909, "c": 10.99, "beta": 116.56}, "sites": [["Pd", "4i", 0.336, 0, 0.6711], ["Ti", "2a", 0, 0, 0], ["Te", "4i", 0.0012, 0, 0.7491], ["Te", "4i", 0.3279, 0, 0.9147], ["Te", "4i", 0.3246, 0, 0.4227]], "relaxed_in": "r²SCAN+rVV10", "before_relaxation": {"source": "a calculated one from the Alexandria database", "space_group": "C2/m", "cell": {"a": 12.786, "b": 3.974, "c": 11.349, "beta": 118.68}, "sites": [["Pd", "4i", 0.3343, 0, 0.6733], ["Ti", "2a", 0, 0, 0], ["Te", "4i", 0.0027, 0, 0.7578], ["Te", "4i", 0.3253, 0, 0.9096], ["Te", "4i", 0.3289, 0, 0.4336]]}}, "notes_on_the_results": {"notes": ["DFT reaches this structure both by itself and after a learned potential has taken the relaxation's first steps. No distortion of lower symmetry was looked for, except any that an order of spins or orbitals brings, so the crystal may be unstable against one.", "Through its 6 Te, Pd shares edges with 4 Pd and 2 Ti. Through its 6 Te, Ti shares edges with 4 Pd and 2 Ti.", "The strongest bonds, judged by their lengths, form layers, and the shortest contact between those is Te–Te at 3.72 Å.", "No lower state came from starting with parallel or opposed spins."]}, "run_times": {"relaxation_and_ground_state": ["The learned potential PET-MAD, first guess at the structure, which DFT may not use (9 atoms): 10 s on 4 vCPUs (Intel Xeon).", "r²SCAN+rVV10 single point, 6 runs (9 atoms): from 17 s (36 k-points, spin-polarised) to 19 s (162 k-points, light settings) on 4 vCPUs (AMD EPYC), summing to 1.8 min.", "r²SCAN+rVV10 single point, 6 runs (spin-polarised, light settings): from 8 s (9 atoms, 135 k-points) to 21 s (18 atoms, 72 k-points) on 16 vCPUs (AMD EPYC), summing to 85 s.", "r²SCAN+rVV10 relaxation, 6 runs (9 atoms): from 10 s (81 k-points, 7 steps) to 61 s (144 k-points, spin-polarised, 10 steps) on 16 vCPUs, summing to 2.7 min.", "r²SCAN+rVV10 single point with band energies (9 atoms, 180 k-points, bands at 282 k-points): 22 s on 16 vCPUs (AMD EPYC).", "r²SCAN+rVV10 single point with density of states (9 atoms, 108 k-points, 864-point k-mesh for the density of states): 15 s on 16 vCPUs (AMD EPYC).", "r²SCAN+rVV10+SOC single point with density of states (9 atoms, 108 k-points, 864-point k-mesh for the density of states): 53 s on 16 vCPUs (AMD EPYC).", "Together these used 98 vCPU-minutes."]}}